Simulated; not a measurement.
{"formula": "Yb2Sn2O7", "space_group": "Fd-3m", "property": "lattice thermal conductivity", "of": {"temperature_K": 600}, "method": {"name": "the phonons' Boltzmann equation with three-phonon, four-phonon and isotope scattering but none by spins, and wave-like tunnelling between branches, on forces from r²SCAN", "program": "The DFT code, phono3py 4.13 and FourPhonon 1.3, with our own scripts for the force constants", "known_error": "In our test of r²SCAN near 300 K on 7 crystals with such strongly damped phonons, it was typically a factor of 1.4 from the measured value, and mostly too low. None of those was a metal or a magnet, or held hydrogen."}, "notes": ["The crystal is taken as perfectly ordered, and any mixing of its elements on one kind of site, as in a solid solution, would usually lower the conductivity, and greatly if their masses differ widely.", "The conductivity is a mean over directions, for the perfect lattice as it is at 0 K, whether or not that survives to this temperature.", "The force constants were fitted to the forces in 32 randomly displaced supercells, with Born charges found by perturbation theory with PBEsol+U, on the crystal as relaxed in that, with a U of 5.4 eV on Yb.", "The forces are those of the ferromagnetic state that was calculated, at 0 K. Heat that the spins carry is left out, and so is their scattering of phonons. That scattering would lower the lattice's part, above all where the spins are disordered. In our test at 300 K, MnF₂, MnO and MnTe, and NiO and Fe₂O₃ with a U, came out at 0.7 to 1.4 times their measured conductivities, but Cr₂O₃ at 3.4 times.", "The strongest bonds set the cubic forces' share, which says little of a loosely held atom.", "The carriers' medians are weighted by the heat that each mode carries, and that of the free path needn't be the product of the other two. These medians follow whichever modes still carry the heat, so more scattering can raise them.", "Branches are counted from the lowest at each wavevector.", "The phonons' mesh has 343 wavevectors, and a listed mode's share of the heat is that of all its equivalent wavevectors together. The modes nearest Γ also stand for the longer waves that the mesh misses, so their shares, and those of the lowest frequencies, depend on the mesh.", "Tunnelling between branches is in the conductivity, and is left out of the shares of the heat and of the medians.", "The heat capacity and the diffusivity too are the vibrations' alone.", "Wavevectors q are in the reciprocal axes of the conventional cell.", "The values leave out spin–orbit coupling.", "The remaining notes are on the crystal's structure and ground state.", "r²SCAN binds trivalent Yb too weakly, by about 0.6 eV for each Yb atom beyond its usual error, and divalent YbCl₂ by 0.4, in our tests against measurement. It also puts Yb's filled 4f levels too high, which narrows the gap of a compound of divalent Yb or closes it.", "Beside the open 4f shell of trivalent Ce, Eu or Yb, the gap in r²SCAN usually opens at the 4f levels, and was 4 to 8 times too narrow in our tests on five oxides.", "With spin–orbit coupling a gap in r²SCAN is usually too narrow, so it needn't be nearer the real one than the gap without.", "r²SCAN can choose the wrong magnetic order, or give one to a crystal that really has none."], "caution": "Some of these results are doubtful; see the notes after them.", "structure": {"origin_choice": 2, "cell": {"a": 10.319}, "sites": [["Yb", "16c", 0, 0, 0], ["Sn", "16d", 0.5, 0.5, 0.5], ["O", "8a", 0.125, 0.125, 0.125], ["O", "48f", 0.4104, 0.125, 0.125]], "relaxed_in": "r²SCAN", "starting_structure": "a calculated one from the Materials Project"}, "values": {"conductivity_W_per_m_K": 2.5, "isotopically_pure_conductivity_W_per_m_K": 2.5, "conductivity_in_100_nm_grains_W_per_m_K": 1.9, "frequency_below_which_heat_is_carried_in_100_nm_grains_cm-1": {"50%": 55, "90%": 333}, "percent_of_heat_by_the_lowest_three_branches_in_100_nm_grains": 61, "lattice_thermal_diffusivity_mm2_per_s": 0.8, "isochoric_heat_capacity_MJ_per_m3_K": 3.09, "heat_carriers": {"median_free_path_nm": 38, "median_speed_km_per_s": 3.1, "median_lifetime_ps": 7.5, "percent_of_heat_capacity_that_carries_half_the_heat": 0.2}, "frequency_below_which_heat_is_carried_cm-1": {"50%": 48, "90%": 241}, "percent_of_heat_by_frequency_cm-1": {"0 to 50": 51, "50 to 100": 26, "100 to 150": 7, "150 to 200": 3, "200 to 250": 3, "250 to 300": 2, "300 to 350": 1, "350 to 400": 1, "400 to 450": 1, "over 450": 5}, "percent_of_heat_by_branch": {"1": 25, "2": 28, "3": 19, "4": 1, "5": 0, "6": 3, "7 to 66": 23}, "modes_that_carry_the_most_heat": [{"branch": 2, "at": "q = (1/7, 1/7, 1/7)", "equivalent_wavevectors": 8, "frequency_cm-1": 28, "speed_km_per_s": 3.3, "lifetime_ps": 34, "percent_of_heat": 13.1}, {"branch": 1, "at": "q = (1/7, 1/7, 1/7)", "equivalent_wavevectors": 8, "frequency_cm-1": 28, "speed_km_per_s": 3.3, "lifetime_ps": 34, "percent_of_heat": 13.1}, {"branch": 3, "at": "q = (1/7, 1/7, 1/7)", "equivalent_wavevectors": 8, "frequency_cm-1": 48, "speed_km_per_s": 5.7, "lifetime_ps": 8.3, "percent_of_heat": 9.3}, {"branch": 3, "at": "q = (2/7, 0, 0)", "equivalent_wavevectors": 6, "frequency_cm-1": 56, "speed_km_per_s": 5.6, "lifetime_ps": 12, "percent_of_heat": 9.3}, {"branch": 2, "at": "q = (2/7, 0, 0)", "equivalent_wavevectors": 6, "frequency_cm-1": 30, "speed_km_per_s": 3.1, "lifetime_ps": 14, "percent_of_heat": 3.5}, {"branch": 1, "at": "q = (2/7, 0, 0)", "equivalent_wavevectors": 6, "frequency_cm-1": 30, "speed_km_per_s": 3.1, "lifetime_ps": 14, "percent_of_heat": 3.5}, {"branch": 2, "at": "q = (3/7, 1/7, 1/7)", "equivalent_wavevectors": 24, "frequency_cm-1": 50, "speed_km_per_s": 2.8, "lifetime_ps": 5.8, "percent_of_heat": 3.5}, {"branch": 2, "at": "q = (2/7, 2/7, 0)", "equivalent_wavevectors": 12, "frequency_cm-1": 45, "speed_km_per_s": 2.9, "lifetime_ps": 10, "percent_of_heat": 3.4}], "heat_capacity_weighted_anharmonic_linewidth_percent_of_frequency": 6.9, "cubic_forces_at_classical_thermal_displacements_percent_of_harmonic": 20, "four_phonon_percent_of_heat_carrying_phonons_scattering": 12, "tunnelling_percent_of_conductivity": 26}, "ground_state": {"method": "r²SCAN", "program": "dft", "energy_above_hull_meV_per_atom": 0, "magnetic_order": "ferromagnetic", "kind_of_order_is_decided_in_this_method": false}, "notes_on_the_results": {"notes": ["The conductivity would be 10% higher without four-phonon scattering, and unchanged in the relaxation-time approximation.", "Our own correction for the longest sound waves, which phono3py's mesh samples poorly, gives 16% of the conductivity.", "The grains' walls are taken to scatter every phonon. The conductivity in grains includes 0.66 W/(m K) of tunnelling, which was calculated again with the walls' scattering added to the modes' widths.", "Tunnelling isn't calculated again for the mean values without four-phonon scattering and with one isotope of each element, but is held at 0.66 W/(m K).", "By the fitted force constants, the lowest optical mode at Γ is 72 cm⁻¹, with 99% of its kinetic energy on Yb; and the lowest mode of the waves that double the cell, at L, is 70 cm⁻¹, moving the atoms mostly across the wavevector, with 89% of its kinetic energy on Yb. A mode can be low because its atoms are heavy, so these shares needn't show which atom is held most loosely.", "At 600 K its phonons are strongly damped. Heat then also shifts their frequencies, which is left out, and can change the value by a third or more.", "The fitted force constants give no imaginary phonon.", "Its harmonic spectrum, by frozen waves, isn't settled, since shifts of the atoms by about 0.003 Å changed the energy or the moments by more than harmonic forces allow. So its stability isn't known, and the same may have spoilt the numbers here.", "The remaining notes are on the crystal's structure and ground state.", "The magnetic order is undecided, since the lowest states are too close to rank with confidence.", "The gap depends on the order: in r²SCAN and on the same k-points, another state, with opposed spins and no net moment, has a gap that is 0.10 eV wider."]}, "run_times": {"this_property": ["Drawing of randomly displaced supercells: 1 s on 4 vCPUs (AMD EPYC).", "r²SCAN single point, 36 runs (spin-polarised): from 28 s (66 atoms, 9 k-points) to 2.8 min (110 atoms, 16 k-points) on 16 vCPUs, summing to 47 min.", "PBEsol+U single point, 5 runs (22 atoms, spin-polarised): from 12 s (3×3×3 k-mesh, light settings) to 36 s (5×5×5 k-mesh) on 4 vCPUs (AMD EPYC), summing to 1.9 min.", "PBEsol+U search for the lowest filling of the orbitals, 2 runs (22 atoms, 2×2×2 k-mesh, spin-polarised, light settings): 10 s to 2.0 min each on 4 vCPUs (AMD EPYC).", "PBEsol+U relaxation (22 atoms, 4×4×4 k-mesh, spin-polarised, 5 steps): 92 s on 4 vCPUs (AMD EPYC).", "PBEsol+U single point with band energies, 2 runs (22 atoms, 5×5×5 k-mesh, spin-polarised): 26 s (bands at 2 k-points) and 50 s (bands at 20 k-points) on 4 vCPUs (AMD EPYC).", "PBEsol+U DFPT permittivity and Born charges with their ground state (22 atoms, 5×5×5 k-mesh, 6×6×6 k-mesh for the field's response in a reduced basis, spin-polarised): 4.7 min on 16 vCPUs (AMD EPYC).", "phono3py and FourPhonon, phonon Boltzmann transport with three-phonon scattering and randomly sampled four-phonon processes, after a fit of force constants to given forces (22 atoms, 343 three-phonon q-points): 1.7 min on 16 vCPUs (AMD EPYC).", "Together these used 15 vCPU-hours."]}}